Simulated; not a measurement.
{"formula": "MnSi", "space_group": "P2_13", "property": "relaxed structure and ground state", "method": {"name": "r²SCAN0", "program": "dft", "in_general": "The crystal is relaxed with density functional theory in a plane-wave PAW code, using r²SCAN0, a hybrid of r²SCAN with a quarter of exact exchange, with spin. DFT starts from a learned potential's guess (PET-MAD or PET-OMat) where that lies near the starting structure, and from the starting structure too where the guess goes far. A few collinear magnetic orders are tried wherever a moment survives, and the relaxation keeps the starting symmetry unless such an order lowers it. All this is at 0 K, for perfectly ordered crystals, without zero-point energy, spin–orbit coupling, a Hubbard U or long-range dispersion forces. Here r²SCAN relaxes each crystal first and searches its magnetic orders. r²SCAN0 then relaxes it again on a coarser k-mesh, and its energy is corrected to the usual mesh by the change that r²SCAN shows between the two. In HSE06, where we tested it, that leaves an error of about 2 meV per atom in an insulator, and up to 20 in a metal. Where both functionals give a crystal no moments and a gap of over 0.15 eV, and r²SCAN shows that the coarser mesh displaces its structure, that is corrected in the same way.", "caveats": ["In a magnetic alloy or element, r²SCAN0 has several states of the d orbitals, and one of lower symmetry may lie below this one. In our tests in HSE06 one did in four of eight such metals, by 0.04 to 0.21 eV per atom. Opposed spins can themselves lower the symmetry and reach such a state, so the difference between the two orders may be off by as much."]}, "notes": ["In a magnetic alloy or element, r²SCAN0 has several states of the d orbitals, and one of lower symmetry may lie below this one. In our tests in HSE06 one did in four of eight such metals, by 0.04 to 0.21 eV per atom. Opposed spins can themselves lower the symmetry and reach such a state, so the difference between the two orders may be off by as much.", "r²SCAN0 began from r²SCAN's result, and ran on a coarser k-mesh. Its energy is corrected to the usual mesh by the change that r²SCAN shows between the two, which in a metal leaves it uncertain by 5 to 20 meV per atom."], "values": {"volume_Å3_per_atom": 13.87, "density_g_per_cm3": 4.97, "formation_energy_eV_per_atom": 0.105, "band_gap_eV": 0.0, "magnetic_order": "ferrimagnetic", "net_spin_moment_μB_per_formula_unit": 0.02, "largest_atomic_spin_moment_μB": 3.79}, "structure": {"cell": {"a": 4.805}, "sites": [["Mn", "4a", 0.1049, 0.1049, 0.1049], ["Si", "4a", 0.4027, 0.4027, 0.4027]], "relaxed_in": "r²SCAN0", "starting_structure": "a measured one from the Crystallography Open Database", "before_relaxation": {"space_group": "P2_13", "cell": {"a": 4.556}, "sites": [["Mn", "4a", 0.1119, 0.1119, 0.1119], ["Si", "4a", 0.4038, 0.4038, 0.4038]]}}, "measured": ["Measured at an unlisted temperature: a = 4.556 Å (Jørgensen and Rasmussen, Powder Diffraction, 1991; COD 9013972). The relaxed volume is 17.3% larger. In the measured cell, the relaxed fractional coordinates put every atom within 0.06 Å of its measured place."], "notes_on_the_results": {"notes": ["Relaxed MnSi: space group P2_13, 8 atoms in the primitive cell, 13.87 Å³ per atom, 4.97 g/cm³", "Neighbours: Mn has 7 Si (1 at 2.48, 3 at 2.56 and 3 at 2.63 Å) and 6 Mn at 2.96 Å. Si has 7 Mn (1 at 2.48, 3 at 2.56 and 3 at 2.63 Å) and 6 Si at 2.97 Å.", "Formation energy: 0.105 eV per atom, from antiferromagnetic δ-Mn (space group Im-3m, not its usual form) and Si (space group Fd-3m).", "Magnetism: ferrimagnetic, with a net moment of 0.02 μB per formula unit (μ₀M = 0.010 T). Its opposed Mn moments are equal, as in an antiferromagnet, and it counts as ferrimagnetic only because the cell that was calculated lacks the symmetry that relates their sites in the structure above. Spins are opposed in 1/3 of the Mn–Mn pairs at 2.96 Å. The moments within atomic spheres, whose radii are about 0.4 of each atom's shortest bond and so grow with it, are Mn −3.76 to 3.79; Si ±0.11 and 0.00 μB. r²SCAN searched the magnetic orders from 14 collinear starts, and its best with opposed spins was then relaxed in r²SCAN0, as were parallel spins. In r²SCAN0 it lies 135 meV per Mn below them, give or take 40 on these k-meshes. In r²SCAN itself, the best order with opposed spins lies 59 meV per Mn above parallel spins.", "This order strains the crystal by up to 2.8% and shifts atoms by up to 0.07 Å, which is averaged out in the structure above.", "r²SCAN had relaxed the crystal to 11.82 Å³ per atom.", "Band gap (r²SCAN0): none, so it is a metal."]}, "run_times": {"this_calculation": ["r²SCAN single point, 8 runs: from 4 s (8 atoms, 432 k-points, light settings) to 45 s (16 atoms, 54 k-points, spin-polarised) on 4 vCPUs, summing to 3.2 min.", "r²SCAN single point, 13 runs (spin-polarised): from 14 s (8 atoms, 432 k-points, light settings) to 2.5 min (16 atoms, 216 k-points, light settings) on 16 vCPUs, summing to 11 min.", "r²SCAN relaxation, 3 runs (spin-polarised): from 27 s (8 atoms, 432 k-points, 5 steps) to 3.9 min (16 atoms, 200 k-points, 5 steps) on 16 vCPUs (Intel Xeon), summing to 7.7 min.", "r²SCAN0 single point, 6 runs (spin-polarised): from 36 s (8 atoms, 128 k-points) to 13 min (16 atoms, 64 k-points) on 16 vCPUs (AMD EPYC), summing to 27 min.", "r²SCAN0 relaxation, 3 runs (spin-polarised): from 2.5 min (8 atoms, 128 k-points, 5 steps) to 41 min (16 atoms, 64 k-points, 10 steps) on 16 vCPUs (AMD EPYC), summing to 62 min.", "Together these used 29 vCPU-hours."]}}